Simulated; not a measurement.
{"formula": "K4Pa3PuTe8", "space_group": "R-3m", "property": "electric field gradients and quadrupole couplings", "method": {"name": "r²SCAN+rVV10", "program": "dft", "known_error": "In our tests on 74 crystals, none a known magnet or with a U, 83 quadrupole couplings lay typically 10% from the measured ones, but small ones can be far off, and in four salts with nearly degenerate d orbitals Fe's Mössbauer splittings were mostly 1.6 to 3 times too large."}, "notes": ["The gradients are for atoms at rest. Vzz is the tensor's principal value of largest size. A coupling is the size of eQVzz/h, for the isotope's tabulated quadrupole moment Q (Stone, IAEA, INDC(NDS)-0833, 2021). A site's number counts its element's sites in the structure's order.", "Spin–orbit coupling is left out, which can move the gradients at and beside Pa, Pu and Te. In our tests it moved some heavy elements' by next to nothing, and Bi's in Bi₂Se₃ by over half.", "The remaining notes are on the crystal's structure and ground state.", "Few compounds of Pa have been made, so a missing competing phase is likelier than usual.", "A partly filled 5f shell has several states in r²SCAN, and a calculation can end in one that is up to 0.1 eV per atom above the lowest, with another gap and another ranking of the magnetic orders. In our tests, r²SCAN's volumes for metals with moments on uranium, plutonium or americium ran from 6% too small to 15% too large.", "DFT can miss strong correlation in the 5f bands of protactinium and plutonium, so the real states at the Fermi level may be quite different.", "r²SCAN+rVV10 can give a metal moments that are too large, or that the real one lacks, and can choose the wrong order."], "caution": "Some of these results are doubtful; see the notes after them.", "values": {"sites": {"K1": {"Vzz_1e21_V_per_m2": -0.91, "asymmetry": 0.03, "Vzz_axis": "along c", "isotope": "39K", "quadrupole_coupling_size_MHz": 1.32, "highest_NQR_line_MHz": 0.661}, "K2": {"Vzz_1e21_V_per_m2": -0.83, "asymmetry": 0.01, "Vzz_axis": "along c", "isotope": "39K", "quadrupole_coupling_size_MHz": 1.22, "highest_NQR_line_MHz": 0.609}, "Pa": {"Vzz_1e21_V_per_m2": null}, "Pu": {"Vzz_1e21_V_per_m2": null}, "Te1": {"Vzz_1e21_V_per_m2": -0.84, "asymmetry": 0.1}, "Te2": {"Vzz_1e21_V_per_m2": -1.59, "asymmetry": 0.76}}}, "structure": {"cell": {"a": 8.957, "c": 24.712}, "sites": [["K", "3a", 0, 0, 0], ["K", "9e", 0.5, 0, 0], ["Pa", "9d", 0.5, 0, 0.5], ["Pu", "3b", 0, 0, 0.5], ["Te", "6c", 0, 0, 0.2394], ["Te", "18h", 0.165, 0.835, 0.0937]], "relaxed_in": "r²SCAN+rVV10", "starting_structure": "a calculated one from the Alexandria database"}, "ground_state": {"method": "r²SCAN+rVV10", "program": "dft", "energy_above_hull_meV_per_atom": 5, "magnetic_order": "ferromagnetic", "kind_of_order_is_decided_in_this_method": false}, "notes_on_the_results": {"notes": ["In 10²¹ V/m², Vzz comes out as −9.89 (asymmetry 0.22) at Pa and −9.35 (asymmetry 0.80) at Pu. That isn't given as a value, since the f shell may be partly filled, and this calculation can't be relied on for which of its orbitals are filled.", "At Te1 and Te2, a coarser mesh of k-points may change the gradient by up to a quarter, or by 0.04 × 10²¹ V/m² where it is small.", "The gradients are those of the magnetic state, whose order, uneven filling of the orbitals or slight distortion can give a site a gradient or an asymmetry that the structure's symmetry forbids. Where it makes a site's atoms differ, the largest is given. Vzz runs from −1.59 to −1.50 at Te2. An NQR line leaves out the hyperfine field of that order, which would split it.", "Where the asymmetry is near 1, Vzz's sign and axis say little.", "The remaining notes are on the crystal's structure and ground state.", "The ground state's moments on protactinium and plutonium are the spins alone, without the orbital moments that spin–orbit coupling brings. The real moments on protactinium and plutonium, and their order, may be quite different, and in many such metals they vanish.", "The magnetic order is undecided, since the lowest states are too close to rank with confidence."]}, "run_times": {"this_property": ["r²SCAN+rVV10 single point with electric field gradients, 2 runs (16 atoms, spin-polarised): 6.9 min (160 k-points) and 14 min (336 k-points) on 16 vCPUs (Intel Xeon)."]}}